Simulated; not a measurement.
{"formula": "CH2N4O", "space_group": "P4_12_12", "property": "refractive index and optical absorption", "method": {"name": "r²SCAN+rVV10 by independent particles, moved to HSE06's gap, without excitons, local fields, phonons or spin–orbit coupling", "program": "dft", "known_error": "In our tests on three crystals of molecules or rare-gas atoms the refractive index was 6 to 9% too high, partly because their relaxed cells are denser than the measured ones."}, "notes": ["Local fields, which are strong in a molecule or a molecular ion, would lower the index most along its bonds, and can halve the birefringence, though they hardly changed a carbonate's.", "The onsets rest on HSE06's gap, which is too narrow in such crystals, and leave out excitons, which lower a real edge and so take back much of that error, or reverse it. In our two tests, that gap lay 0.3 and 0.4 eV above the measured edge of absorption.", "Coordinates of k are in the reciprocal axes of the conventional cell.", "The remaining notes are on the crystal's structure and ground state.", "In a crystal of molecules, the gap in r²SCAN+rVV10 was typically 35 to 45% narrower than by G₀W₀ in our tests."], "values": {"refractive_index_at_long_wavelengths": 1.66, "electronic_permittivity": 2.77, "refractive_index_at_589_nm": 1.69, "refractive_index_at_589_nm_by_polarisation": {"across c": 1.73, "along c": 1.6}, "birefringence_at_long_wavelengths": 0.125, "birefringence_at_589_nm": 0.131, "abbe_number": 43, "onset_of_direct_absorption_at_1_per_μm_eV": 5.94, "onset_above_band_gap_eV": 0.0, "onset_of_direct_absorption_at_10_per_μm_eV": 5.98, "direct_absorption_at_589_nm_per_μm": 0, "efficiency_of_an_ideal_solar_cell_0.5_μm_thick_by_direct_absorption_percent": 0.0}, "structure": {"cell": {"a": 5.369, "c": 10.965}, "sites": [["C", "4a", 0.0156, 0.0156, 0], ["H", "8b", 0.1348, 0.7344, 0.1271], ["O", "4a", 0.1799, 0.1799, 0], ["N", "8b", 0.0119, 0.7959, 0.0608], ["N", "8b", 0.1707, 0.7001, 0.7871]], "relaxed_in": "r²SCAN+rVV10", "starting_structure": "a measured one from the Crystallography Open Database"}, "ground_state": {"method": "r²SCAN+rVV10", "program": "dft", "energy_above_hull_meV_per_atom": 272, "magnetic_order": "none"}, "notes_on_the_results": {"notes": ["Every transition is moved up by 1.18 eV, which makes the least direct gap 5.94 eV, as in HSE06. That is also its band gap.", "The transition across r²SCAN+rVV10's least direct gap, at a point near k = (0.43, 0.43, 0), is weak: its Kane energy 2|p|²/m is 0.73 eV, as a mean over polarisations (0.59 across c and 1.0 along c). Several states lie at each end, and the Kane energy is summed over those at one end. The first transition at that point whose mean Kane energy is 1 eV or more lies 0.16 eV higher. But absorption is strong just above that gap, so the transition across the least direct gap doesn't describe the edge.", "Up to 13 eV, the mean ε₂, smoothed by 0.1 eV, has 5 peaks, of which the lowest in energy and the most prominent are 4.3 at 6.2 eV, 4.6 at 7.7 eV, 4.2 at 8.3 eV and 3.1 at 9.9 eV.", "The remaining notes are on the crystal's structure and ground state.", "Its volume ends 6% smaller than in the measured structure from which it began. The calculation leaves out thermal and zero-point expansion."]}, "run_times": {"this_property": ["HSE06 single point with band energies (32 atoms, 16 k-points, bands at 5 k-points): 19 s on 16 vCPUs (AMD EPYC).", "r²SCAN+rVV10 single point with independent-particle optics (32 atoms, 64 k-points, 142 bands, k·p interpolation between the k-points): 52 s on 4 vCPUs (Intel Xeon).", "r²SCAN+rVV10 single point with independent-particle optics (32 atoms, 64 k-points, 1 k-point for the optics, 53 empty bands): 40 s on 4 vCPUs (Intel Xeon).", "Together these used 11 vCPU-minutes."]}}